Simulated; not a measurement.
{"formula": "Ba2MnZrS5", "space_group": "Cmc2_1", "property": "effective masses", "method": {"name": "r²SCAN+rVV10 without spin–orbit coupling or phonons, as the bare bands' conductivity masses, averaged over each edge's carriers at 300 K", "program": "The DFT code and BoltzTraP2 26.3.1", "known_error": "We have no test on magnets or on bands as narrow as its holes', whose masses depend strongly on the functional, and whose real carriers often hop as small polarons."}, "notes": ["A carrier's mass is the harmonic mean over directions.", "The distance to the next band is the least at one k-point, among the states within 0.1 eV of the edge.", "The masses are averaged over magnetic domains.", "The moments are held in their order, which a real crystal may have lost at 300 K. Another order, even of nearly the same energy, can halve or double a heavy mass.", "The remaining notes are on the crystal's structure and ground state.", "Without a U, the gap in r²SCAN+rVV10 of a compound with moments on an open d shell can be several times too narrow.", "r²SCAN+rVV10 can choose the wrong magnetic order, or give one to a crystal that really has none."], "caution": "Some of these results are doubtful; see the notes after them.", "structure": {"cell": {"a": 4.003, "b": 17.737, "c": 12.677}, "sites": [["Ba", "4a", 0, 0.1101, 0], ["Ba", "4a", 0, 0.1279, 0.3745], ["Mn", "4a", 0, 0.4409, 0.2395], ["Zr", "4a", 0, 0.2081, 0.6681], ["S", "4a", 0, 0.0614, 0.6382], ["S", "4a", 0, 0.2867, 0.0357], ["S", "4a", 0, 0.3079, 0.3062], ["S", "4a", 0, 0.3472, 0.6835], ["S", "4a", 0, 0.5004, 0.4025]], "relaxed_in": "r²SCAN+rVV10", "starting_structure": "a calculated one from the Alexandria database"}, "values": {"electron_mass_mₑ": 0.65, "electron_masses_by_direction_mₑ": {"along a": 0.29, "along c": 1.0, "along b": 5.0}, "electron_density_of_states_mass_mₑ": 0.99, "effective_density_of_conduction_states_at_300_K_per_cm3": 2.5e+19, "distance_to_the_next_conduction_band_of_its_spin_eV": 0.23, "hole_mass_mₑ": 6.4, "hole_masses_by_direction_mₑ": {"along c": 3.6, "along b": 8.2, "along a": 14}, "hole_density_of_states_mass_mₑ": 5.8, "effective_density_of_valence_states_at_300_K_per_cm3": 3.5e+20, "distance_to_the_next_valence_band_of_its_spin_eV": 0.0}, "ground_state": {"method": "r²SCAN+rVV10", "program": "dft", "energy_above_hull_meV_per_atom": 30, "magnetic_order": "antiferromagnetic"}, "notes_on_the_results": {"notes": ["The gap of these bands, 0.93 eV, is well under HSE06's, 1.67, so a light band's mass is probably too light.", "The magnetic cell is twice as large as the crystal's primitive cell. That folds the bands, so the next band can be the same one, brought from another wavevector."]}, "run_times": {"this_property": ["r²SCAN+rVV10 single point with band energies, 9 runs (36 atoms, 48 k-points, spin-polarised): from 34 s (bands at 1 k-point) to 9.0 min (bands at 256 k-points) on 16 vCPUs (AMD EPYC), summing to 40 min.", "BoltzTraP2, band interpolation and Boltzmann transport (36 atoms, 16 bands, 480 irreducible k-points): 12 s on 4 vCPUs (Intel Xeon).", "Together these used 11 vCPU-hours."]}}